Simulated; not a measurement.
{"formula": "CsNaFe2Br8", "space_group": "P-1", "property": "effective masses", "method": {"name": "r²SCAN+U+rVV10 without spin–orbit coupling or phonons, as the bare bands' conductivity masses, averaged over each edge's carriers at 300 K", "program": "The DFT code and BoltzTraP2 26.3.1"}, "notes": ["A carrier's mass is the harmonic mean over directions.", "The distance to the next band is the least at one k-point, among the states within 0.1 eV of the edge.", "The moments are held in their order, which a real crystal may have lost at 300 K. Another order, even of nearly the same energy, can halve or double a heavy mass.", "Values are capped at 50 mₑ. A heavier mass is only rough, and the interpolation's noise can make it far too light.", "These masses can depend strongly on the U, and with the same U two codes differed by a quarter in one of our tests. Real carriers in such a crystal may hop as small polarons, which are left out.", "The remaining notes are on the crystal's structure and ground state.", "In our tests on five chlorides and bromides, the gap in r²SCAN with a U was up to 1.5 eV too narrow.", "r²SCAN+U+rVV10 can choose the wrong magnetic order, or give one to a crystal that really has none."], "caution": "Some of these results are doubtful; see the notes after them.", "values": {"electron_mass_mₑ": "over 50", "electron_masses_by_direction_mₑ": {"at 6° from a": 37, "at 13° from [01−1]": "over 50", "at 20° from [1−1−1]": "over 50"}, "electron_density_of_states_mass_mₑ": 26, "effective_density_of_conduction_states_at_300_K_per_cm3": 3.4e+21, "distance_to_the_next_conduction_band_of_its_spin_eV": 0.0, "hole_mass_mₑ": 4.6, "hole_masses_by_direction_mₑ": {"at 11° from [1−10]": 2.1, "at 13° from [110]": 7.1, "at 5° from c": 40}, "hole_density_of_states_mass_mₑ": 4.5, "effective_density_of_valence_states_at_300_K_per_cm3": 2.4e+20, "distance_to_the_next_valence_band_of_its_spin_eV": 0.03}, "structure": {"cell": {"a": 6.621, "b": 6.765, "c": 10.234, "alpha": 80.78, "beta": 78.7, "gamma": 70.58}, "sites": [["Cs", "1a", 0, 0, 0], ["Na", "1b", 0, 0, 0.5], ["Fe", "2i", 0.4249, 0.3989, 0.2879], ["Br", "2i", 0.1956, 0.6937, 0.717], ["Br", "2i", 0.2717, 0.2594, 0.492], ["Br", "2i", 0.2922, 0.771, 0.2781], ["Br", "2i", 0.3701, 0.2856, 0.0958]], "relaxed_in": "r²SCAN+U+rVV10 (U = 2.5 eV on Fe)", "starting_structure": "a calculated one from the Alexandria database"}, "ground_state": {"method": "r²SCAN+U+rVV10", "program": "dft", "energy_above_hull_meV_per_atom": 36, "magnetic_order": "antiferromagnetic"}, "notes_on_the_results": {"notes": ["Electrons: 36.7 mₑ at 6° from a, 82 at 13° from [01−1] and 200 at 20° from [1−1−1], with a harmonic mean of 68. Their density-of-states mass, with all bands and valleys, is 26.2 mₑ. At the edge's own wavevector, the next band of its spin lies 0.02 eV higher. Among the states within 0.1 eV of the edge, that vertical distance falls to zero.", "HSE06 puts a band edge in another valley, so the masses may differ from these.", "The magnetic cell is twice as large as the crystal's primitive cell. That folds the bands, so the next band can be the same one, brought from another wavevector.", "A check of the slopes at some points suggests that the interpolation makes the electrons about 9% too heavy.", "The remaining notes are on the crystal's structure and ground state.", "The crystal's relaxation began in space group C2/m with 12 atoms in the primitive cell, and didn't keep that symmetry."], "on_the_method": {"known_error": "We have no test on magnets or on bands as narrow as its electrons' and holes', whose masses depend strongly on the functional and the U, and whose real carriers often hop as small polarons."}}, "run_times": {"this_property": ["r²SCAN+U+rVV10 single point with band energies, 6 runs (24 atoms, 48 k-points, spin-polarised): from 21 s (bands at 1 k-point) to 5.0 min (bands at 288 k-points) on 16 vCPUs, summing to 16 min.", "BoltzTraP2, band interpolation and Boltzmann transport (24 atoms, 38 bands, 534 irreducible k-points): 11 s on 4 vCPUs (AMD EPYC).", "Together these used 4.3 vCPU-hours."]}}